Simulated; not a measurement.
{"formula": "LiInO2", "space_group": "I4_1/amd", "property": "band gap", "method": {"name": "HSE06, without phonons or spin–orbit coupling, but for the values that name the coupling", "program": "dft", "known_error": "In our tests on 31 oxides and halides of Zn, Cd, Ga, In, Ge, Sn or Sb, HSE06's gap was nearly always narrower than the measured one, by 0.55 eV on average."}, "notes": ["HSE06's band edges were sought on its k-mesh, at points where the ground state's bands lie at or near their edges, and where its own levels pointed to a narrower gap. So a place that symmetry doesn't fix is usually taken from those bands, and is only rough.", "Coordinates of k are in the reciprocal axes of the conventional cell."], "structure": {"origin_choice": 2, "cell": {"a": 4.325, "c": 9.319}, "sites": [["Li", "4a", 0, 0.75, 0.125], ["In", "4b", 0, 0.25, 0.375], ["O", "8e", 0, 0.25, 0.141]], "relaxed_in": "r²SCAN", "starting_structure": "a calculated one from the Materials Project"}, "values": {"band_gap_eV": 3.39, "gap_type": "indirect", "valence_top_at": "near k = (0.46, 0.46, 0)", "conduction_bottom_at": "Γ", "least_direct_gap_eV": 4.11, "least_direct_gap_at": "Γ", "band_gap_with_spin_orbit_eV": 3.39}, "measured": ["The measured optical gap is 4 eV, from a Tauc plot, at an unstated temperature, by diffuse reflectance, on a powder, taken here to be of the form with space group I4_1/amd (Gelin et al., arXiv:2303.03332, 2023).", "A measured optical gap includes the effect of vibrations, which usually narrow it, by as much as 1 eV in the widest gaps. The exciton's binding lowers it too, and only some calculations include that. It can lie above a calculated one where the gap is indirect or forbidden, or where it is read from a Tauc plot, which depends on the kind of transition that is assumed.", "Measured: band gap 4.0 eV (tetragonal, powder, UV-vis diffuse reflectance).", "Measured: optical gap 4.0 eV (from a Tauc plot, at an unstated temperature, by diffuse reflectance, on a powder)."], "ground_state": {"method": "r²SCAN", "program": "dft", "energy_above_hull_meV_per_atom": 0, "band_gap_eV": 2.55, "magnetic_order": "none"}, "notes_on_the_results": {"notes": ["Spin–orbit coupling doesn't change the gap in r²SCAN on this structure, and so is taken not to change HSE06's."]}, "run_times": {"this_property": ["HSE06 single point with band energies (8 atoms, 147 k-points, bands at 5 k-points): 21 s on 16 vCPUs (Intel Xeon).", "r²SCAN+SOC single point with band energies (8 atoms, 128 k-points, with a search for the band edges over many further k-points): 6 s on 16 vCPUs (AMD EPYC).", "Together these used 7.2 vCPU-minutes.", "Of these, the runs added for a study of the band edges with spin–orbit coupling (methods run: r²SCAN+SOC) used 96 vCPU-seconds.", "A calculation may also rest on runs that weren't added for it."]}}